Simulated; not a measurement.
{"formula": "NiSc7Br12", "space_group": "R-3", "property": "magnetic ground state among collinear orders", "method": {"name": "r²SCAN+rVV10", "program": "dft", "known_error": "On insulators without a U in our tests, it told rightly whether a magnet has a net moment or is an antiferromagnet in 124 of 135, missed measured ordered moments by 0.4 μB on average, and gave an order to 9 of 22 that really have none. Its competing phases and elements may have used one too. Put on one zero, their energies agreed within 0.13 meV per atom in nine of ten, but about one magnetic run in fifty ended in another state."}, "notes": ["The moments are spins alone, and a site's is that within a sphere whose radius is about 0.4 of its atom's shortest bond.", "A label such as Sc1 counts that element's sites, in the structure's order.", "Without a U, the gap in r²SCAN+rVV10 of a compound with moments on an open d shell can be several times too narrow."], "caution": "Some of these results are doubtful; see the notes after them.", "structure": {"cell": {"a": 13.79, "c": 9.422}, "sites": [["Ni", "3a", 0, 0, 0], ["Sc", "3b", 0, 0, 0.5], ["Sc", "18f", 0.0451, 0.1616, 0.8521], ["Br", "18f", 0.0213, 0.5861, 0.6607], ["Br", "18f", 0.0518, 0.1815, 0.3364]], "relaxed_in": "r²SCAN+rVV10", "starting_structure": "a calculated one from the Materials Project"}, "values": {"magnetic_order": "ferromagnetic", "kind_of_order_is_decided_in_this_method": false, "net_moment_μB_per_formula_unit": 1.0, "magnetisation_T": 0.023, "site_moments_μB": {"Sc1": 0.5}, "list_of_orders": [{"order": "parallel spins", "energy_meV_per_magnetic_atom": 0}, {"order": "spins opposed in 2/3 of the Sc1–Sc1 pairs at 8.56 Å", "energy_meV_per_magnetic_atom": 0.4}, {"order": "spins opposed in 1/3 of the Sc1–Sc1 pairs at 8.56 Å", "energy_meV_per_magnetic_atom": 0.5}, {"order": "spins opposed in all of the Sc1–Sc1 pairs at 8.56 Å", "energy_meV_per_magnetic_atom": 1.0}]}, "ground_state": {"method": "r²SCAN+rVV10", "program": "dft", "energy_above_hull_meV_per_atom": 0}, "notes_on_the_results": {"notes": ["By their coarse meshes of k-points, the list's energies can be several meV off.", "The magnetic order is undecided, since the lowest states are too close to rank with confidence. One of them has opposed spins and no net moment, and the values are for another. The spins lie 8.6 Å or more apart and hardly couple, so they would be paramagnetic at all but the lowest temperatures.", "This is the lowest state found from five collinear starts. The list's distances and energies, per magnetic atom, are from rougher runs with fewer k-points, on the structure relaxed from parallel spins. With the full k-points, and relaxed only where that promised a gain, the best other state lies 0.5 meV per magnetic atom higher. In the rougher runs, an opposed order at +1.0 meV per magnetic atom has a gap in r²SCAN+rVV10 that is 0.06 eV wider than parallel spins'. The list leaves out the state without moments, which lies at +193. The atoms that count as magnetic here are 1/7 of the Sc."]}}